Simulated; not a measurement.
{"formula": "Ba2BiPdO6", "space_group": "C2/m", "property": "orbital make-up of the electronic states", "method": {"name": "r²SCAN, with Löwdin's projections of the states", "program": "our DFT code", "known_error": "In our tests on 61 crystals, our DFT code and VASP agreed within 0.05 eV on a centre and 1 point on a share nine times in ten, but another choice of orbitals often changes a share by 10 to 60% of itself, and typically moves a centre by 0.1 eV, or by 0.3 for an early metal's d and 0.7 for a metal's p."}, "notes": ["Our DFT code projects the states on free atoms' orbitals, made orthogonal by Löwdin's method, and our own script averages over energy, so counts and shares are approximate.", "A shell's centre is the mean energy of the middle 80% of its filled states, over all its element's atoms, and its marks are the means around their 10% and 90% points. Its count includes its share of the bonds, so a formally empty shell has one too.", "What a shell has below the lowest energy that is counted, as in the 2s bands of N, O and F, is left out, so its count can be short.", "Energies are from the valence-band top, and states are counted down to −12 eV, or −17 for Ba 5p and Bi 6s. A shell may have gaps between its marks, so its centre is a mean and needn't be a level. Weight in a distant band can pull a mark far out, and the centre too.", "The shares of the highest filled and the lowest empty state are means over any states that are degenerate with them. Those within 0.3 eV can differ, since a flatter band nearby can outweigh that state.", "The rest of the states lies in shells that aren't named, such as most elements' outer s, or in no orbital, as between the atoms. Most metals' empty p shells aren't projected on, so their neighbours' counts and shares take in part of that weight.", "The empty d shell of Ba is projected on for the shares, and not for the counts.", "The d shell of Ba is wide enough to take in part of the neighbours' states, so its weight in the filled states can be too high.", "These states are calculated without spin–orbit coupling, which would split Ba 5p and Bi 6p.", "The remaining notes are on the crystal's structure and ground state.", "r²SCAN can choose the wrong magnetic order, or give one to a crystal that really has none."], "caution": "The crystal's structure or ground state is in some doubt; see the notes after the results.", "values": {"filled_shells": {"Ba 5p": {"electrons_per_atom": 5.9, "centre_eV": -10.76, "lower_mark_eV": -11.1, "upper_mark_eV": -9.7}, "Bi 6s": {"electrons_per_atom": 1.0, "centre_eV": -8.91, "lower_mark_eV": -9.9, "upper_mark_eV": -6.1}, "Bi 6p": {"electrons_per_atom": 1.1, "centre_eV": -4.06, "lower_mark_eV": -5.8, "upper_mark_eV": -1.8}, "Pd 4d": {"electrons_per_atom": 8.2, "centre_eV": -2.73, "lower_mark_eV": -5.3, "upper_mark_eV": -0.3}, "O 2p": {"electrons_per_atom": 5.1, "centre_eV": -2.14, "lower_mark_eV": -5.2, "upper_mark_eV": -0.6}}, "shares_within_0.3_eV_of_the_valence_band_top_percent": {"O 2p": 58, "Pd 4d": 36, "Ba 5d": 2, "Bi 6p": 1, "the rest": 3}, "shares_within_0.3_eV_of_the_conduction_band_bottom_percent": {"O 2p": 52, "Pd 4d": 42, "Ba 5d": 2, "the rest": 3}, "shares_of_the_highest_filled_state_percent": {"O 2p": 64, "Pd 4d": 33, "Ba 5d": 1, "the rest": 2}, "shares_of_the_lowest_empty_state_percent": {"O 2p": 49, "Pd 4d": 44, "Ba 5d": 3, "Bi 6p": 1, "the rest": 4}}, "structure": {"cell": {"a": 11.638, "b": 5.665, "c": 5.243, "beta": 110.73}, "sites": [["Ba", "4i", 0.2689, 0, 0.7883], ["Bi", "2a", 0, 0, 0], ["Pd", "2d", 0, 0.5, 0.5], ["O", "4i", 0.1807, 0, 0.2524], ["O", "8j", 0.0668, 0.26, 0.7824]], "relaxed_in": "r²SCAN", "starting_structure": "a calculated one from the Alexandria database"}, "ground_state": {"method": "r²SCAN", "program": "our DFT code", "energy_above_hull_meV_per_atom": 112, "magnetic_order": "antiferromagnetic"}, "notes_on_the_results": {"notes": ["The highest energy at which Ba 5p holds most of the states is −10.36 eV, and the next band begins 1.05 eV above that.", "The remaining notes are on the crystal's structure and ground state.", "Without a U, the gap in r²SCAN of a compound with moments on an open d shell can be several times too narrow."]}, "run_times": {"this_property": ["Our DFT code, r²SCAN single point with density of states, 2 runs (20 atoms, 100 k-points, 648-point k-mesh for the density of states, spin-polarised): 97 s to 1.9 min each on 16 vCPUs (AMD EPYC).", "Of these, the runs added for the analysis of the shells (methods run: r²SCAN) used 31 vCPU-minutes.", "Of these, the runs added for the analysis of the band edges (methods run: r²SCAN) used 26 vCPU-minutes.", "A calculation may also rest on runs that weren't added for it."]}}